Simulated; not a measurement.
{"what": "the Al 2p and O 1s XPS lines at a defect", "defect": "a vacancy of O", "place": "1.2 Å into the amorphous Al₂O₃ from interface 1, amorphous In₃GaZn₂O₈ under amorphous Al₂O₃", "stack": "amorphous Al₂O₃ on amorphous In₃GaZn₂O₈", "series": ["XPS lines: the O vacancy in a stack of amorphous Al₂O₃ on amorphous In₃GaZn₂O₈, by its depth at interface 1, amorphous In₃GaZn₂O₈ under amorphous Al₂O₃"], "model": "The clean cell has 270 atoms and is 11.0 × 11.0 Å in the plane. It repeats 15 Å of amorphous In₃GaZn₂O₈ and 12 Å of amorphous Al₂O₃, with no vacuum. The periodic stack has 15 Å of amorphous In₃GaZn₂O₈ and 12 Å of amorphous Al₂O₃, with two abrupt interfaces and no hydrogen. Both glasses were melted and quenched together, with walls to keep their cations from mixing, on the learned potential NEP89, and then annealed on the learned potential PET-MAD, while a restraint kept the layers from polarising along the normal. This one was chosen from 8 that r²SCAN relaxed, by their energies, gaps, built-in fields and odd coordinations. It was quenched as InGaZnO₄, and In then replaced half of the Ga, evenly in depth and on the sites with more neighbours. r²SCAN aged it by keeping whichever of 882 local disturbances lowered it, and relaxed its atoms and its period at a fixed area. The glass rearranged on that replacement, with atoms moving by up to 2.1 Å, so a site may have other neighbours than in the InGaZnO₄ stack. It is one model of many possible local structures.", "method": "XPS binding energies by ΔSCF in VASP 6.6.1, with plane waves to 420 eV and PAW potentials, in the screened hybrid HSE06, the meta-GGA r²SCAN and the GGA PBEsol, each self-consistent. A binding energy is the total energy with one core electron taken from one atom, less the ground state's, with the atoms held. The valence electrons relax about the hole. The hole is spherical and has no spin, and the other core electrons are frozen, so there are no multiplets, spin–orbit splittings, satellites or widths. The structures were relaxed beforehand in our DFT code's HSE06. The runs have the one k-point (¼, ¼, ¼). The electron leaves the cell, and the hole's periodic images are removed by this study's own solution of Komsa and Pasquarello's model, with the layers' calculated optical permittivities. That leaves a lone hole at its nearest interface, with the thick layer on each side going on for ever, and with any layer of under 8.5 Å between them as it is. No layer has free carriers. The defect has the lowest form that a search found near its site, from starts that were built by rule or proposed by learned potentials. It's named as it was built, and its bonds show what it became. Only a few of the added and near atoms have a hole. Most near ones were picked for a bond to an added atom or for the largest change of their potential in our DFT code, so they aren't typical. Each charge has the spin that a search for lower electronic states found in our DFT code, and keeps it with the hole. Of the charges that stayed at the defect, those given are up to three that HSE06 has lowest as the Fermi level crosses the upper half of the gap of amorphous In₃GaZn₂O₈, with the one at its top, and the neutral one of a bare O vacancy. None under −4 was tried, and those over +4 only for some impurities and added protons. The defect's own images are removed by that model too, with static permittivities, and its cell is lined up with the clean stack at the far atoms. The PAW files are Al_GW, Ga_d, In_d, O and Zn. VASP's warning from BRMIX comes once, as a charged cell's run starts from neutral atoms' densities, and is harmless there. Where mixing didn't settle, a run went on by direct minimisation, and any error from FEXCP is that first try's.", "known_errors": "Against measurements, this study's HSE06 values (r²SCAN's at metals) were off on average by 0.32 eV (28.4%) in 55 shifts of atoms at interfaces or defects (with the right sign in 50 of the 51 of 0.3 eV or more), 0.33 eV (12.1%) in 16 shifts between layers (with the right sign in 16 of the 16 of 0.3 eV or more) and 0.42 eV (42% of a typical shift of 1 eV) in 38 lines counted from another element's or from a metal's Fermi level. Our marks are 25% with nine right signs in ten for each of the first two groups, and 0.5 eV for the third. By those, the first misses. Without GeO₂'s values, whose miss led us to change Ge's PAW file, the first group was 0.29 eV (26.6%) off, and the first misses. 49 more measured values have no calculated one. A measured peak's assignment to a bonding is itself often inferred, and some were measured on another shell, as Ga's and Ge's 3d. Of the shifts in the first two groups, O's 12 were 0.50 eV (32.1%) off. As a test of the frozen core, HSE06's shifts between gas molecules were set against all-electron ΔSCF in PySCF: Al 2p was, on average over 2 shifts, 0.15 eV (12%) off; O 1s was, on average over 15 shifts, 0.02 eV (1%) off. In r²SCAN, a cell of twice the area moved six shifts in three clean stacks by up to 0.04 eV (4% of a shift of 1 eV), and a 4 × 4 mesh of k-points by up to 0.01. A shift between two layers includes this model's interface dipole. Its error can only be judged from the band offsets, which have the functional's own error too. Over this study's defects the size checks average 0.02, 0.03 and 0.07 eV at charges 0, ±1 and ±2 (about 9, 3 and 6% of the initial-state changes), though far-reaching forms have none. At ±3 and ±4, where few have one, the correction for the defect's images averages 0.4 eV (25%). No higher charge has one, so those are the least sure. ", "notes": ["With the defect in charge +2, 17 bonds beyond the defect's own atoms have formed or broken, so the changes include a rearrangement of the stack."], "conventions": "A shift is positive where the binding energy is higher, and counts from a layer's mean line in the clean stack: Al 2p and O 1s from that of the amorphous Al₂O₃ and O 1s from that of the amorphous In₃GaZn₂O₈. A mean line is that of the layer's regular inner atoms, with their mean initial state and the mean screening of up to three of them. A shift's initial-state part is that of the core's Kohn–Sham level in the ground state, and its final-state part is the rest, which comes from how the hole is screened. Where both layers have an element, each atom's shift counts from the layer in which it lies. No shift between the two layers is given, since this model's interface dipole is probably far from a real stack's. Each binding energy is calculated as a difference from the same line in a gas, and put on an absolute scale by the measured Al 2p at 79.33 eV in Al(C₅H₇O₂)₃ (as given in Schaaf, Lawrence Berkeley Laboratory preprint LBL-4176, 1975, on an old scale that is probably about 0.2 eV low) and O 1s at 539.9 eV in H₂O (as given in Huang, J. Chem. Theory Comput., 20, 7990, 2024). A shift uses no measured value. The valence edge of amorphous In₃GaZn₂O₈ is its bulk's, at the layer's middle in the clean stack, in each functional's own bands, and a crystal's includes spin–orbit coupling. Its distance from this cell's last filled level is our DFT code's, with r²SCAN's for PBEsol. A measurement from the Fermi level is higher by that level's height over the edge. An IAO charge is an atom's charge in our DFT code's intrinsic atomic orbitals, in HSE06, without the hole. Atoms keep their numbers in the clean stack. A depth counts from the plane that divides two layers, which an interface's own atoms can lie on either side of. Interface 1 is amorphous In₃GaZn₂O₈ under amorphous Al₂O₃. Interface 2 is amorphous In₃GaZn₂O₈ over amorphous Al₂O₃. Added atoms follow the last. A change is an atom's binding energy with the defect, less its own in the clean stack. Places in Å count from the defect's centre, with z across the layers. In the model of the images the defect is three Gaussian charges of either sign, at that centre and 4 Å above and below it, which add up to its own and are fitted to the far atoms' levels. A size check is what a cell of twice the area, relaxed again, would add to a line's initial-state part, going by the potential at that atom in our DFT code's HSE06. The values don't include it.", "mean_lines_of_the_clean_stack": [{"line": "O 1s", "layer": "amorphous In₃GaZn₂O₈", "inner_atoms": 47, "of_which_a_hole_counts_in_the_mean": 3, "shift_eV": "the zero", "O 1s binding energy from the valence edge of amorphous In₃GaZn₂O₈, eV": {"HSE06": 527.79, "r²SCAN": 528.61, "PBEsol": 528.94}, "standard_deviation_of_their_initial_state_shifts_in_PBEsol_eV": 0.36, "slope_of_the_layer's_initial_state_shifts_along_z_in_PBEsol_eV_per_nm": 0.07, "part of the line that is screening by the other layers, in the continuum model, eV": 0.03}, {"line": "Al 2p", "layer": "amorphous Al₂O₃", "inner_atoms": 25, "of_which_a_hole_counts_in_the_mean": 3, "shift_eV": "the zero", "Al 2p binding energy on a scale that puts the mean O 1s line of the amorphous Al₂O₃ at 531 eV, eV": {"HSE06": 74.49, "r²SCAN": 74.42, "PBEsol": 74.34}, "standard_deviation_of_their_initial_state_shifts_in_PBEsol_eV": 0.36, "slope_of_the_layer's_initial_state_shifts_along_z_in_PBEsol_eV_per_nm": 0.36, "part of the line that is screening by the other layers, in the continuum model, eV": -0.06}, {"line": "O 1s", "layer": "amorphous Al₂O₃", "inner_atoms": 37, "of_which_a_hole_counts_in_the_mean": 3, "shift_eV": "the zero", "standard_deviation_of_their_initial_state_shifts_in_PBEsol_eV": 0.4, "slope_of_the_layer's_initial_state_shifts_along_z_in_PBEsol_eV_per_nm": 0.36, "part of the line that is screening by the other layers, in the continuum model, eV": -0.06}], "the_same_atoms_in_the_clean_stack": [{"atom": "Al169", "place": "0.3 Å into the amorphous Al₂O₃ from interface 1", "bonds_angstrom": {"O105": 1.706, "O254": 1.739, "O119": 1.777, "O113": 1.799}, "iao_charge": 1.34, "Al 2p shift, eV": {"HSE06": -0.57, "r²SCAN": -0.6, "PBEsol": -0.56}, "parts_of_PBEsol's_shift_eV": {"initial_state": -0.51, "final_state": -0.05}}, {"atom": "O268", "place": "0.6 Å into the amorphous In₃GaZn₂O₈ from interface 1", "bonds_angstrom": {"Al180": 1.864, "In3": 2.025, "In12": 2.167}, "bond_angles_degrees": [96, 99, 141], "iao_charge": -0.87, "O 1s shift, eV": {"HSE06": -0.38, "r²SCAN": -0.37, "PBEsol": -0.37}, "parts_of_PBEsol's_shift_eV": {"initial_state": -0.73, "final_state": 0.36}}, {"atom": "O105", "place": "0.6 Å into the amorphous In₃GaZn₂O₈ from interface 1", "bonds_angstrom": {"Al169": 1.706, "Al149": 1.731, "In40": 2.242}, "bond_angles_degrees": [95, 127, 133], "iao_charge": -0.91, "O 1s shift, eV": {"HSE06": 0.22, "r²SCAN": 0.26, "PBEsol": 0.19}, "parts_of_PBEsol's_shift_eV": {"initial_state": -0.86, "final_state": 1.05}}, {"atom": "O115", "place": "2.0 Å into the amorphous Al₂O₃ from interface 1", "bonds_angstrom": {"Al157": 1.781, "Al146": 1.786, "In14": 2.236}, "bond_angles_degrees": [94, 104, 159], "iao_charge": -0.88, "O 1s shift, eV": {"HSE06": -0.22, "r²SCAN": -0.24, "PBEsol": -0.26}, "parts_of_PBEsol's_shift_eV": {"initial_state": 0.27, "final_state": -0.53}}], "with_the_defect": [{"charge": "+2", "net_spin_moment_mu_B": 0, "Fermi levels at which our DFT code's HSE06 has it lowest of the charges that stayed at the defect, in eV over the valence edge of amorphous In₃GaZn₂O₈ where that layer comes nearest, in a gap of 2.26 eV": [0.0, 2.26], "place": "1.2 Å into the amorphous Al₂O₃ from interface 1", "new_bonds_angstrom": {"Ga7–O117": 1.92, "Ga11–O264": 1.97, "In14–O225": 2.37, "Zn44–O104": 2.02, "Zn59–O138": 2.2, "O73–Al151": 1.94, "O84–Al182": 1.77, "O122–Al146": 1.87, "O134–Al171": 2.04, "O139–Al141": 2.15, "Al169–O268": 1.84, "Al178–O199": 1.93}, "broken_bonds_angstrom": {"Ga7–O84": 3.51, "In21–O72": 2.82, "In31–O117": 3.24, "Zn44–O264": 3.03, "O134–Al179": 2.9, "Al141–O219": 2.49, "Al150–O199": 2.99, "Al151–O233": 2.54}, "atoms_with_a_hole": [{"atom": "Al169", "which": "2.7 Å from the defect's centre", "place": "0.2 Å into the amorphous In₃GaZn₂O₈ from interface 1", "bonds_angstrom": {"O105": 1.712, "O254": 1.75, "O119": 1.779, "O268": 1.842}, "iao_charge": 1.34, "Al 2p shift, eV": {"HSE06": 0.18, "r²SCAN": 0.13, "PBEsol": 0.12}, "parts_of_PBEsol's_shift_eV": {"initial_state": 0.24, "final_state": -0.12}, "change_eV": {"HSE06": 0.75, "r²SCAN": 0.72, "PBEsol": 0.68}, "parts_of_PBEsol's_change_eV": {"initial_state": 0.74, "final_state": -0.06}}, {"atom": "O268", "which": "4.4 Å from the defect's centre", "place": "0.6 Å into the amorphous In₃GaZn₂O₈ from interface 1", "bonds_angstrom": {"Al169": 1.842, "Al180": 2.014, "In3": 2.059, "In12": 2.291}, "iao_charge": -0.85, "O 1s shift, eV": {"HSE06": 1.18, "r²SCAN": 1.16, "PBEsol": 1.07}, "parts_of_PBEsol's_shift_eV": {"initial_state": 0.53, "final_state": 0.54}, "change_eV": {"HSE06": 1.57, "r²SCAN": 1.53, "PBEsol": 1.45}, "parts_of_PBEsol's_change_eV": {"initial_state": 1.25, "final_state": 0.2}}, {"atom": "O105", "which": "2.9 Å from the defect's centre", "place": "0.9 Å into the amorphous In₃GaZn₂O₈ from interface 1", "bonds_angstrom": {"Al169": 1.712, "Al149": 1.752, "In40": 2.164}, "bond_angles_degrees": [96, 117, 143], "iao_charge": -0.89, "O 1s shift, eV": {"HSE06": 1.17, "r²SCAN": 1.17, "PBEsol": 1.05}, "parts_of_PBEsol's_shift_eV": {"initial_state": 0.03, "final_state": 1.02}, "change_eV": {"HSE06": 0.95, "r²SCAN": 0.91, "PBEsol": 0.87}, "parts_of_PBEsol's_change_eV": {"initial_state": 0.89, "final_state": -0.02}}, {"atom": "O115", "which": "2.6 Å from the defect's centre", "place": "2.2 Å into the amorphous Al₂O₃ from interface 1", "bonds_angstrom": {"Al146": 1.771, "Al157": 1.79, "In14": 2.18}, "bond_angles_degrees": [94, 101, 144], "iao_charge": -0.88, "O 1s shift, eV": {"HSE06": 0.1, "r²SCAN": 0.06, "PBEsol": 0.04}, "parts_of_PBEsol's_shift_eV": {"initial_state": 0.5, "final_state": -0.46}, "change_eV": {"HSE06": 0.31, "r²SCAN": 0.3, "PBEsol": 0.3}, "parts_of_PBEsol's_change_eV": {"initial_state": 0.24, "final_state": 0.06}}], "near_atoms_angstrom": {"Al182": [-1.58, -1.44, -0.32], "O84": [-1.62, -0.16, -1.54], "O115": [-2.07, 1.31, 0.96], "O254": [2.63, -0.33, 0.21], "Al169": [2.25, 0.03, -1.45], "O210": [-1.36, -1.88, 1.43], "Al146": [-0.76, 2.49, 0.9], "O105": [1.52, -1.36, -2.13], "O134": [-0.56, -2.84, -0.69], "O225": [-0.86, 2.73, -0.92], "O133": [1.05, 2.67, 1.12], "O119": [1.64, 1.51, -2.23], "In14": [-2.87, 1.5, -1.05], "O82": [1.51, -2.85, 1.16], "Al149": [0.84, -2.92, -1.7], "Ga7": [0.22, 2.7, -2.41], "Al171": [-0.35, -3.42, 1.25], "O268": [4.02, 0.3, -1.86]}, "PBEsol's initial-state changes of the near atoms' lines, with no hole, eV": {"Al182 2p": -0.13, "O84 1s": -0.11, "O115 1s": 0.24, "O254 1s": 0.46, "Al169 2p": 0.74, "O210 1s": -0.16, "Al146 2p": 0.59, "O105 1s": 0.89, "O134 1s": 0.16, "O225 1s": 0.5, "O133 1s": 0.34, "O119 1s": 0.46, "In14 3d": 0.28, "O82 1s": 0.39, "Al149 2p": 0.66, "Ga7 2p": 0.53, "Al171 2p": 0.19}}, {"charge": "0", "net_spin_moment_mu_B": 0, "Fermi levels at which our DFT code's HSE06 has it lowest of the charges that stayed at the defect, in eV over the valence edge of amorphous In₃GaZn₂O₈ where that layer comes nearest, in a gap of 2.26 eV": "none", "place": "1.2 Å into the amorphous Al₂O₃ from interface 1", "new_bonds_angstrom": {"O115–Al182": 2.13, "O134–Al171": 2.16}, "atoms_with_a_hole": [{"atom": "Al169", "which": "1.6 Å from the defect's centre", "place": "0.4 Å into the amorphous Al₂O₃ from interface 1", "bonds_angstrom": {"O105": 1.72, "O254": 1.753, "O119": 1.805, "Al146": 2.751}, "iao_charge": 1.0, "Al 2p shift, eV": {"HSE06": -1.09, "r²SCAN": -1.16, "PBEsol": -1.0}, "parts_of_PBEsol's_shift_eV": {"initial_state": -0.41, "final_state": -0.59}, "change_eV": {"HSE06": -0.52, "r²SCAN": -0.56, "PBEsol": -0.44}, "parts_of_PBEsol's_change_eV": {"initial_state": 0.09, "final_state": -0.53}, "size_check_eV": -0.01}, {"atom": "O268", "which": "4.6 Å from the defect's centre", "place": "0.6 Å into the amorphous In₃GaZn₂O₈ from interface 1", "bonds_angstrom": {"Al180": 1.856, "In3": 2.016, "In12": 2.153}, "bond_angles_degrees": [97, 99, 144], "iao_charge": -0.87, "O 1s shift, eV": {"HSE06": -0.4, "r²SCAN": -0.39, "PBEsol": -0.39}, "parts_of_PBEsol's_shift_eV": {"initial_state": -0.75, "final_state": 0.36}, "change_eV": {"HSE06": -0.02, "r²SCAN": -0.02, "PBEsol": -0.02}, "parts_of_PBEsol's_change_eV": {"initial_state": -0.02, "final_state": 0.0}, "size_check_eV": -0.06}, {"atom": "O105", "which": "2.9 Å from the defect's centre", "place": "0.6 Å into the amorphous In₃GaZn₂O₈ from interface 1", "bonds_angstrom": {"Al169": 1.72, "Al149": 1.731, "In40": 2.24}, "bond_angles_degrees": [96, 123, 135], "iao_charge": -0.9, "O 1s shift, eV": {"HSE06": 0.02, "r²SCAN": 0.07, "PBEsol": 0.03}, "parts_of_PBEsol's_shift_eV": {"initial_state": -0.85, "final_state": 0.88}, "change_eV": {"HSE06": -0.2, "r²SCAN": -0.19, "PBEsol": -0.16}, "parts_of_PBEsol's_change_eV": {"initial_state": 0.0, "final_state": -0.16}, "size_check_eV": -0.04}, {"atom": "O115", "which": "2.3 Å from the defect's centre", "place": "2.0 Å into the amorphous Al₂O₃ from interface 1", "bonds_angstrom": {"Al146": 1.831, "Al157": 1.874, "Al182": 2.129, "In14": 2.363}, "iao_charge": -0.85, "O 1s shift, eV": {"HSE06": 0.3, "r²SCAN": 0.28, "PBEsol": 0.24}, "parts_of_PBEsol's_shift_eV": {"initial_state": 1.07, "final_state": -0.83}, "change_eV": {"HSE06": 0.52, "r²SCAN": 0.53, "PBEsol": 0.5}, "parts_of_PBEsol's_change_eV": {"initial_state": 0.8, "final_state": -0.3}, "size_check_eV": -0.01}], "near_atoms_angstrom": {"Al169": [1.38, -0.17, -0.81], "Al146": [-0.33, 1.61, 0.4], "Al182": [-1.29, -1.09, 0.21], "O115": [-1.97, 0.86, 0.73], "O254": [2.68, -0.37, 0.35], "O119": [1.38, 1.11, -2.08], "O84": [-1.51, 0.27, -2.3], "O105": [1.61, -1.56, -1.8], "O133": [1.13, 2.46, 1.05], "O134": [-0.74, -2.78, -0.59], "O225": [-0.82, 2.63, -1.0], "O210": [-1.31, -2.0, 1.77], "Ga7": [-0.31, 1.69, -2.54], "O62": [-2.93, -1.59, -0.44], "O82": [1.47, -2.91, 1.14], "Al149": [0.73, -3.03, -1.6], "In14": [-3.11, 1.21, -1.3], "O268": [4.24, 0.26, -1.86]}, "PBEsol's initial-state changes of the near atoms' lines, with no hole, eV": {"Al169 2p": 0.09, "Al146 2p": 0.31, "Al182 2p": 0.47, "O115 1s": 0.8, "O254 1s": 0.04, "O119 1s": 0.1, "O84 1s": 0.25, "O105 1s": 0.0, "O133 1s": 0.09, "O134 1s": 0.21, "O225 1s": 0.15, "O210 1s": -0.07, "Ga7 2p": 0.11, "O62 1s": -0.1, "O82 1s": -0.03, "Al149 2p": 0.08, "In14 3d": 0.21}}], "agreement_of_the_functionals_on_the_changes": {"margin": 0.1, "all methods": {"on_each_atom's_sign": {"agree": 7, "disagree": 0, "too_close_to_tell": 1}, "on_each_pair's_order": {"agree": 28, "disagree": 0}}, "r²SCAN against HSE06": {"on_each_atom's_sign": {"agree": 7, "disagree": 0, "too_close_to_tell": 1}, "on_each_pair's_order": {"agree": 28, "disagree": 0}, "mean_difference": -0.0175, "mean_absolute_difference_as_percent_of_the_mean_size": 3.7, "mean_absolute_difference_in_changes_between_atoms_as_percent_of_their_mean_size": 3.2}, "PBEsol against HSE06": {"on_each_atom's_sign": {"agree": 7, "disagree": 0, "too_close_to_tell": 1}, "on_each_pair's_order": {"agree": 28, "disagree": 0}, "mean_difference": -0.0225, "mean_absolute_difference_as_percent_of_the_mean_size": 8.7, "mean_absolute_difference_in_changes_between_atoms_as_percent_of_their_mean_size": 9.7}}, "median minutes for one hole on 32 CPUs, with each functional starting from the last one's orbitals": {"PBEsol": 5.1, "r²SCAN": 5.1, "HSE06": 52.1}, "run_times": ["single points of the ground state in VASP, in PBEsol, then r²SCAN, then HSE06, 3 runs (269 to 270 atoms): 3,756 to 5,388 s each on 32 vCPUs (AMD EPYC, Intel Xeon).", "single points with a core hole in VASP, in PBEsol, then r²SCAN, then HSE06, 21 runs (269 to 270 atoms): 2,311 to 4,992 s each on 32 vCPUs (AMD EPYC, Intel Xeon)."]}